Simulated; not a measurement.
{"formula": "Ag2HgSiO4", "space_group": "Fmm2", "property": "electric field gradients and quadrupole couplings", "method": {"name": "r²SCAN", "program": "dft", "known_error": "These runs use's own PAW data, which differ from the ground state's."}, "notes": ["The gradients are for atoms at rest. Vzz is the tensor's principal value of largest size. A coupling is the size of eQVzz/h, for the isotope's tabulated quadrupole moment Q (Stone, IAEA, INDC(NDS)-0833, 2021). A site's number counts its element's sites in the structure's order.", "Spin–orbit coupling is left out, which can move the gradients at and beside Hg. In our tests it moved some heavy elements' by next to nothing, and Bi's in Bi₂Se₃ by over half.", "We haven't compared a gradient at Hg with measurement, so the known error doesn't cover it.", "The remaining notes are on the crystal's structure and ground state.", "r²SCAN puts Cu's and Ag's filled d levels too high, so such a compound's gap is typically 0.8 to 1.5 eV too narrow, and can close."], "caution": "Some of these results are doubtful; see the notes after them.", "structure": {"cell": {"a": 6.554, "b": 6.69, "c": 10.486}, "sites": [["Ag", "8b", 0.25, 0.25, 0], ["Hg", "4a", 0, 0, 0.2172], ["Si", "4a", 0, 0, 0.7628], ["O", "8c", 0, 0.1924, 0.6644], ["O", "8d", 0.2049, 0, 0.8502]], "relaxed_in": "r²SCAN", "starting_structure": "a calculated one from the Alexandria database"}, "values": {"sites": {"Ag": {"Vzz_1e21_V_per_m2": 7.09, "asymmetry": 0.89}, "Hg": {"Vzz_1e21_V_per_m2": -31.4, "asymmetry": 0.69, "Vzz_axis": "along b", "isotope": "201Hg", "quadrupole_coupling_size_MHz": 294, "highest_NQR_line_MHz": 158}, "Si": {"Vzz_1e21_V_per_m2": 1.53, "asymmetry": 0.89}, "O1": {"Vzz_1e21_V_per_m2": 7.5, "asymmetry": 0.73, "isotope": "17O", "quadrupole_coupling_size_MHz": 4.64, "highest_NQR_line_MHz": 1.28}, "O2": {"Vzz_1e21_V_per_m2": -3.58, "asymmetry": 0.93, "isotope": "17O", "quadrupole_coupling_size_MHz": 2.22, "highest_NQR_line_MHz": 0.593}}}, "ground_state": {"method": "r²SCAN", "program": "dft", "energy_above_hull_meV_per_atom": 81, "magnetic_order": "none"}, "notes_on_the_results": {"notes": ["Where the asymmetry is near 1, Vzz's sign and axis say little."]}, "run_times": {"this_property": ["r²SCAN single point with electric field gradients (8 atoms, 3,888 k-points): 2.2 min on 4 vCPUs (Intel Xeon).", "r²SCAN single point with electric field gradients on a coarser k-mesh as a check (8 atoms, 1,568 k-points): 72 s on 4 vCPUs (Intel Xeon).", "Together these used 14 vCPU-minutes."]}}